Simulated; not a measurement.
{"formula": "BaCu9Sn4", "space_group": "I4/mcm", "property": "relaxed structure and formation energy", "method": {"name": "r²SCAN", "program": "dft", "known_error": "On alloys and other crystals with few anions or none in our tests, it missed measured formation enthalpies by 0.05 eV per atom and volumes by 1.5% on average. Its competing phases and elements may have used one too. Put on one zero, their energies agreed within 0.13 meV per atom in nine of ten, but about one magnetic run in fifty ended in another state."}, "notes": ["A learned potential took the relaxation's first steps, and DFT finished it. No distortion of lower symmetry was looked for, except any that an order of spins or orbitals brings, so the crystal may be unstable against one.", "The values with spin–orbit coupling rest on a further run, with no atom moved. All the others leave it out.", "The hull is built from a list of measured and predicted phases of these elements, in the same method. Most of those were relaxed by a learned potential and then loosely by DFT, which in a few left the potential's cell as it was.", "In our tests the cohesive energies of 22 transition metals missed by 0.4 eV per atom on average, and a compound carries its elements' errors in proportion.", "The states at the Fermi level are averaged over about 0.1 eV.", "A label such as Cu1 counts that element's sites, in the structure's order.", "The formation energy is relative to bcc Ba, fcc Cu and grey Sn.", "Our list of phases has no other structure of this formula, so none was compared.", "r²SCAN puts grey tin, the reference for Sn, about 0.1 eV per atom too far below white tin, the metal (against the real difference in Mehl et al., arXiv:2010.07168). So a metal's formation energy can be about 0.1 eV too high for each Sn atom, as our fit to measured intermetallics also finds, with a wide scatter. That changes its energy above the hull only where elemental Sn is a competing phase."], "values": {"formation_energy_eV_per_atom": -0.153, "energy_above_hull_meV_per_atom": 0, "cohesive_energy_eV_per_atom": 3.73, "band_gap_eV": 0.0, "states_at_fermi_level_per_eV_per_atom": 0.18, "unenhanced_sommerfeld_coefficient_mJ_per_K2_per_mol_of_atoms": 0.43, "density_g_per_cm3": 8.36, "volume_Å3_per_atom": 16.79, "magnetic_order": "none", "formation_energy_with_spin_orbit_eV_per_atom": -0.152, "band_gap_with_spin_orbit_eV": 0.0, "states_at_fermi_level_with_spin_orbit_per_eV_per_atom": 0.18, "dimensions_of_bonding": 3, "is_polar": false, "nearest_neighbours_Å": {"Cu–Cu": 2.54, "Cu–Sn": 2.63, "Ba–Sn": 3.54}, "neighbours": {"Ba": "8 Sn at 3.54 Å and 16 Cu (8 at 3.63 and 8 at 3.66 Å)", "Cu1": "8 Cu (4 at 2.54 and 4 at 2.60 Å) and 4 Sn at 2.74 Å [icosahedron]", "Cu2": "6 Cu at 2.60 to 2.94 Å, 4 Sn (2 at 2.75 and 2 at 2.77 Å) and 2 Ba at 3.63 Å", "Cu3": "6 Cu at 2.54 to 2.75 Å, 4 Sn (1 at 2.63, 2 at 2.69 and 1 at 2.70 Å) and 2 Ba at 3.66 Å", "Sn": "9 Cu at 2.63 to 2.77 Å, 1 Sn at 3.11 Å and 2 Ba at 3.54 Å [1 more Sn at 3.53 Å]"}, "lowest_mixture_of_other_formulas": [{"formula": "Cu", "share_of_atoms": 0.571}, {"formula": "BaCuSn3", "space_group": "I4mm", "share_of_atoms": 0.357, "formation_energy_eV_per_atom": -0.422, "structure_is_by_analogy": true}, {"formula": "Sn", "share_of_atoms": 0.071}], "energy_above_that_mixture_meV_per_atom": -2}, "structure": {"cell": {"a": 8.674, "c": 12.498}, "sites": [["Ba", "4a", 0, 0, 0.25], ["Cu", "4d", 0, 0.5, 0], ["Cu", "16k", 0.0554, 0.2051, 0], ["Cu", "16l", 0.1075, 0.6075, 0.3263], ["Sn", "16l", 0.1844, 0.6844, 0.1242]], "relaxed_in": "r²SCAN", "before_relaxation": {"source": "a calculated one from the Materials Project", "space_group": "I4/mcm", "cell": {"a": 8.732, "c": 12.625}, "sites": [["Ba", "4a", 0, 0, 0.25], ["Cu", "4d", 0, 0.5, 0], ["Cu", "16k", 0.0561, 0.2036, 0], ["Cu", "16l", 0.1086, 0.6086, 0.326], ["Sn", "16l", 0.1837, 0.6837, 0.1244]]}}, "notes_on_the_results": {"notes": ["The relaxed crystal is itself among the listed phases, one from the Materials Project, and the Materials Project or the COD lists a sample in its space group.", "No lower state came from starting with parallel spins."]}, "run_times": {"relaxation_and_ground_state": ["The learned potential PET-MAD, first guess at the structure, which DFT may not use (28 atoms): 9 s on 4 vCPUs (Intel Xeon).", "r²SCAN single point, 2 runs (28 atoms): 28 s (75 k-points, light settings) and 53 s (3×3×3 k-mesh, spin-polarised) on 4 vCPUs (AMD EPYC).", "r²SCAN single point, 3 runs (28 atoms): from 18 s (75 k-points, spin-polarised, light settings) to 25 s (200 k-points) on 16 vCPUs (AMD EPYC), summing to 64 s.", "r²SCAN relaxation (28 atoms, 72 k-points, 5 steps): 23 s on 16 vCPUs (AMD EPYC).", "r²SCAN single point with band energies (28 atoms, 5×5×5 k-mesh, bands at 61 k-points): 41 s on 16 vCPUs (AMD EPYC).", "r²SCAN single point with density of states (28 atoms, 75 k-points, 600-point k-mesh for the density of states): 35 s on 16 vCPUs (AMD EPYC).", "r²SCAN+SOC single point with density of states (28 atoms, 75 k-points, 600-point k-mesh for the density of states): 1.9 min on 16 vCPUs (AMD EPYC).", "Together these used 79 vCPU-minutes."]}}